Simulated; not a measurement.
{"formula": "Rb2MgGeBr6", "space_group": "Fm-3m", "property": "effective masses", "method": {"name": "r²SCAN+rVV10 without spin–orbit coupling or phonons, as the bare bands' conductivity masses, averaged over each edge's carriers at 300 K", "program": "The DFT code and BoltzTraP2 26.3.1", "known_error": "In our tests against HSE06 with spin–orbit coupling, r²SCAN's mean masses were 8% off for the electrons of 12 semiconductors and 13% off for the holes of nine, which were mostly too light."}, "notes": ["The distance to the next band is the least at one k-point, among the states within 0.1 eV of the edge.", "The remaining notes are on the crystal's structure and ground state.", "The gap of a halide in r²SCAN+rVV10 is typically 25 to 35% too narrow, by our tests."], "caution": "Some of these results are doubtful; see the notes after them.", "structure": {"cell": {"a": 10.784}, "sites": [["Rb", "8c", 0.25, 0.25, 0.25], ["Mg", "4a", 0, 0, 0], ["Ge", "4b", 0.5, 0.5, 0.5], ["Br", "24e", 0.2453, 0, 0]], "relaxed_in": "r²SCAN+rVV10", "starting_structure": "a calculated one from the Alexandria database"}, "values": {"electron_mass_mₑ": 0.34, "electron_density_of_states_mass_mₑ": 0.85, "effective_density_of_conduction_states_at_300_K_per_cm3": 2e+19, "conduction_bottom_at": "L", "distance_to_the_next_conduction_band_eV": 1.73, "hole_mass_mₑ": 1.2, "hole_density_of_states_mass_mₑ": 6.5, "effective_density_of_valence_states_at_300_K_per_cm3": 4.1e+20, "valence_top_at": "W", "distance_to_the_next_valence_band_eV": 0.49}, "ground_state": {"method": "r²SCAN+rVV10", "program": "dft", "energy_above_hull_meV_per_atom": 41, "magnetic_order": "none"}, "notes_on_the_results": {"notes": ["HSE06 puts the valence top at X, so the holes' masses may differ from these.", "With spin–orbit coupling the valence top is at X, so the holes' masses may differ from these."]}, "run_times": {"this_property": ["r²SCAN+rVV10 single point with band energies, 2 runs (10 atoms, 3×3×3 k-mesh): 9 s (bands at 16 k-points) and 13 s (bands at 29 k-points) on 4 vCPUs (Intel Xeon).", "r²SCAN+rVV10 single point with band energies, 4 runs (10 atoms, 3×3×3 k-mesh): from 10 s (bands at 87 k-points) to 15 s (bands at 320 k-points) on 16 vCPUs (Intel Xeon), summing to 48 s.", "BoltzTraP2, band interpolation and Boltzmann transport (10 atoms, 2 bands, 292 irreducible k-points): 6 s on 4 vCPUs (Intel Xeon).", "Together these used 15 vCPU-minutes."]}}